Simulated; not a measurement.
{"formula": "SrIrZn", "space_group": "Imma", "property": "electric field gradients and quadrupole couplings", "method": {"name": "r²SCAN", "program": "dft", "known_error": "These runs use's own PAW data, which differ from the ground state's."}, "notes": ["The gradients are for atoms at rest. Vzz is the tensor's principal value of largest size. A coupling is the size of eQVzz/h, for the isotope's tabulated quadrupole moment Q (Stone, IAEA, INDC(NDS)-0833, 2021).", "Spin–orbit coupling is left out, which can move the gradients at and beside Ir. In our tests it moved some heavy elements' by next to nothing, and Bi's in Bi₂Se₃ by over half."], "caution": "Some of these results are doubtful; see the notes after them.", "structure": {"cell": {"a": 5.465, "b": 5.742, "c": 7.447}, "sites": [["Sr", "4e", 0, 0.25, 0.6344], ["Ir", "4a", 0, 0, 0], ["Zn", "4c", 0.25, 0.25, 0.25]], "relaxed_in": "r²SCAN", "starting_structure": "a calculated one from the Alexandria database"}, "values": {"sites": {"Sr": {"Vzz_1e21_V_per_m2": -2.45, "asymmetry": 0.53, "isotope": "87Sr", "quadrupole_coupling_size_MHz": 18.1, "highest_NQR_line_MHz": 2.94}, "Ir": {"Vzz_1e21_V_per_m2": -25.7, "asymmetry": 0.14, "Vzz_axis": "at 48° to its shortest bond (to Zn)", "isotope": "191Ir", "quadrupole_coupling_size_MHz": 507, "highest_NQR_line_MHz": 254}, "Zn": {"Vzz_1e21_V_per_m2": 8.73, "asymmetry": 0.94, "isotope": "67Zn", "quadrupole_coupling_size_MHz": 25.8, "highest_NQR_line_MHz": 6.88}}}, "ground_state": {"method": "r²SCAN", "program": "dft", "energy_above_hull_meV_per_atom": 76, "magnetic_order": "none"}, "notes_on_the_results": {"notes": ["Among the atoms of Ir, Vzz lies along 2 different directions.", "By Löwdin's projections in the DFT code, Ir's d orbitals hold 8.32 electrons, and dxy + dx²−y² − (dxz + dyz)/2 − dz² is +0.16, with z along the axis of Vzz. These counts move charge from anions to cations, so they compare only between sites with like neighbours, and to about 0.03 electron. A positive imbalance makes Vzz more positive, but uneven p orbitals, which aren't counted, often outweigh it.", "The gradient at Ir is less sure than the known error says.", "At Sr and Zn, a coarser mesh of k-points may change the gradient by up to a quarter, or by 0.04 × 10²¹ V/m² where it is small.", "Where the asymmetry is near 1, Vzz's sign and axis say little.", "The remaining notes are on the crystal's structure and ground state.", "Spin–orbit coupling takes the ground state's density of states at the Fermi level from 0.56 to 0.67 per eV per atom."]}, "run_times": {"this_property": ["r²SCAN single point with electric field gradients (6 atoms, 15×15×15 k-mesh): 58 s on 4 vCPUs (Intel Xeon).", "r²SCAN single point with electric field gradients on a coarser k-mesh as a check (6 atoms, 1,536 k-points): 21 s on 4 vCPUs (Intel Xeon).", "r²SCAN single point (6 atoms, 9×9×9 k-mesh): 18 s on 4 vCPUs (AMD EPYC).", "Together these used 6.5 vCPU-minutes."]}}